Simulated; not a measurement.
{"fragment": "SiH3SiH2", "formula": "Si2H5", "covered_by": "(Cp)*, 4 in the cell, or 2.7 a nm²", "abbreviations": {"Cp": "cyclopentadienyl, C5H5"}, "face": "CoSi₂(111)", "about": "Part of a network of reactions for the thermal atomic layer deposition of CoSi2 on itself. The slab was cut from the crystal at rev-vdW-DF2's lattice (a = 5.349 Å), and is 10.7 Å thick, with its lowest 50% of atoms held and Si outermost. In rev-vdW-DF2 it had the lowest surface energy of 18 endings of 9 low-index faces that aren't polar, each in its smallest cell, at chemical potentials midway between those of the film's equilibria with its two neighbouring solids. In rev-vdW-DF2's tests of this slab with Cl, CO and an adatom, a finer k-mesh than the energies' moved an energy of adsorption by up to 0.02 eV (1.6%), a wider cell (where the site was the same) by 0.01 eV (1.2%), and more held layers by 0.09 eV (7.5%), where the percentages are of those energies' mean size.", "method": "Plane-wave PAW DFT in our DFT code. rev-vdW-DF2 made the structures and vibrations, from starts that learned potentials proposed, and r²SCAN+rVV10, optB88-vdW and RPBE are single points on those structures. optB88-vdW is close kin to rev-vdW-DF2, so their agreement shows little. RPBE has no dispersion, so it binds large fragments too weakly, to the slab and to each other. A star marks what is adsorbed. Energies are electronic, with no zero-point energy unless they say so. PET-MAD ran with D3 dispersion. The slab is Co48Si96, with its lowest 72 atoms held, in a cell of 1.49 nm² by 27.5 Å, with a dipole correction. Its k-mesh is 2×2 shifted for structures and 3×3 shifted for energies, which are extrapolated from a Gaussian smearing of 0.2 eV. Each energy had a search for lower electronic states. rev-vdW-DF2's also tested for a magnet, and the other methods have spin only where it found one. In a bond or a structure the slab's atoms are marked (s) and the layer's (l), and z is from the slab's highest atom under the layer alone. Atoms count as bonded within 1.22 times the sum of their covalent radii plus 0.1 Å, and hollows of different stacking aren't told apart. Wavenumbers are with the slab held still, so by the reduced mass the stretch of a bond to one of its atoms is too low, by up to about half where that atom is much the lighter. The layer is held still too, so the stretch of a heavy atom's bond to one of its light atoms can be several times too low. The layer's copies are spectators, and whatever the equation names is added to them. Every structure has that same count, which stay whole on the slab but are arranged anew, and its energy is taken against the layer alone, as its own search arranged it, which needn't be the lowest way. What is added can squeeze the spectators into the rest of a small cell, which can cost more than on a wide face at this coverage. Only a metal atom that is added, bare or in a complex, may bond to spectators, and not if one of its ligands is their like. Any other bond to one counts as another species, and so as another step. Whether such a layer would form, or last at a process's temperature, isn't tested here.", "the_layer_alone_in_rev-vdW-DF2": {"copies_by_their_bonds": {"C to 1 Co; C to 1 Co and 1 Si; C to 1 Si": 2, "C to 1 Co and 1 Si (×2); C to 1 Si": 1, "C to 1 Co and 1 Si; C to 1 Si (×2)": 1}}, "known_errors": ["Against 9 binding energies of H, O and small molecules on Ru, Rh and Ir, derived from measurements, the mean absolute error was 0.33 eV (29% of the mean size) in rev-vdW-DF2, 0.49 (43%) in r²SCAN+rVV10, 0.33 (29%) in optB88-vdW and 0.29 (25%) in RPBE. In rev-vdW-DF2, all of them were too strong. RPBE's error is mostly that of NH₃ and two alkanes, which it binds too weakly or not at all. In rev-vdW-DF2, 7 differences between them of over 0.2 eV (0.61 on average) were 25% off, and 100% had the right sign. So rev-vdW-DF2 missed our pass mark (0.2 eV and 25%, with differences under 50% off and 85% right in sign). Trends between faces are barely tested. No measured case had a halogen, a precursor or a large ligand, or was on Mo or a compound.", "That check is of clean faces. Among spectators only two values were checked, water's binding among O on Ru and CO's barrier to burning among O on Rh (with 0.44 of a layer, against the measured 0.5), and the mean absolute error was 0.18 eV (20% of the mean size) in rev-vdW-DF2, 0.33 (37%) in r²SCAN+rVV10, 0.18 (21%) in optB88-vdW and 0.27 (30%) in RPBE. These are too few for a pass.", "A lower arrangement may exist. A fragment that is no step's reactant has seldom had such a start.", "Of 161 random states and tops on covered faces, a search twice as long from another seed found one lower by over 0.1 eV for 29 (18%), by 1.12 eV at most, and only a higher one for 25. It found one for 1 of the 2 that had none.", "In 14 random cases with no spin in the narrower cells, VASP's r²SCAN+rVV10 gave the saddles' heights over their two ends within 0.008 eV of this program's on average (1.0% of their mean size), and 0.04 eV at worst."], "search": "The learned potential PET-MAD relaxed 68 starts, and then 48 changes to the lowest. Some were set aside, as it bonded to a spectator (4 starts); it broke up (1 start). Another learned potential relaxed the lowest again. DFT relaxed 4 of the proposed structures.", "reaction": "2 SiH4(g) → SiH3SiH2* + 1.5 H2(g)", "its_energy_eV": {"covered": {"rev-vdW-DF2": -0.46, "r²SCAN+rVV10": -0.27, "optB88-vdW": -0.81, "RPBE": 0.2, "range": "1.01 eV, 232% of their mean size (0.54 eV without RPBE)", "signs": "differ, but only by RPBE's"}, "clean": {"rev-vdW-DF2": -1.31, "r²SCAN+rVV10": -1.72, "optB88-vdW": -1.04, "RPBE": -0.53}}, "rise_from_the_clean_face_eV": {"rev-vdW-DF2": 0.85, "r²SCAN+rVV10": 1.45, "optB88-vdW": 0.23, "RPBE": 0.74, "range": "1.22 eV, 149% of their mean size (1.22 eV without RPBE)", "signs": "agree"}, "in_rev-vdW-DF2": {"bonded": "Si to 1 Co and 1 Si; H to 1 Si", "bonded_on_the_clean_face": "Si to 1 Co and 1 Si (×2); H to 1 Co and 1 Si", "bonds_to_the_slab_Å": {"Si1–Co(s)": [2.25], "Si1–Si(s)": [2.54], "H3–Si(s)": [1.83]}, "own_bonds_Å": {"Si1–H2": 1.51, "Si1–H3": 1.64, "Si1–Si4": 2.37, "Si4–H5": 1.5, "Si4–H6": 1.49, "Si4–H7": 1.49}, "bader_charge_e": -0.14, "bader_charges_e": {"Si1": 1.11, "H2": -0.63, "H3": -0.65, "Si4": 1.96, "H5": -0.64, "H6": -0.65, "H7": -0.64}, "work_function_eV": {"the_layer_alone": 3.91, "with_it": 4.4}, "wavenumbers_cm-1": "70 78 130 133 203 233 426 457 471 506 707 758 832 895 900 913 1459 2050 2124 2146 2155", "to_the_nearest_spectators_Å": ["H3–H(l) 1.96", "H6–H(l) 2.67", "Si4–H(l) 3.05"], "structure_Å": "Si1 0.00 0.00 1.66; H2 -0.25 1.33 2.33; H3 -1.56 -0.51 1.72; Si4 0.85 -1.31 3.44; H5 1.81 -0.44 4.18; H6 1.59 -2.53 2.97; H7 -0.24 -1.73 4.36; Co(s) 0.38 -0.05 -0.56; Si(s) -1.86 -0.22 -0.07; H(l) -2.68 1.06 2.08; H(l) 3.52 -4.14 2.09; H(l) -1.51 -2.69 2.08"}, "notes": ["Some of the clean face's values are from a cell of another width."], "notes_on_the_results": {"doubts": ["SiH3SiH2* on the clean face is 0.34 eV higher in rev-vdW-DF2 in the lowest pose found with no bond past the usual limit."]}, "run_times": ["a search for a fragment's layers with the learned potential PET-MAD (244 atoms): 6,794 s on 16 vCPUs (AMD EPYC).", "anneals by molecular dynamics, and relaxations with a learned potential, and not DFT (184 atoms): 111 s on one shared H100.", "relaxations with a learned potential, and not DFT, 2 runs (184 to 191 atoms): 4 s each on one shared H100.", "rev-vdW-DF2 relaxation of a slab in our DFT code, 9 runs (184 to 191 atoms): 158 to 1,489 s each on 16 vCPUs (AMD EPYC, Intel Xeon).", "rev-vdW-DF2 single point on a slab in our DFT code, with a search for lower electronic states, 4 runs (184 to 191 atoms): 67 to 1,158 s each on 16 vCPUs (AMD EPYC, Intel Xeon).", "a search for a fragment's poses with the learned potential PET-MAD (151 atoms): 400 s on 16 vCPUs (Intel Xeon).", "a search for a fragment's poses among spectators with the learned potential PET-MAD (191 atoms): 1,405 s on 16 vCPUs (AMD EPYC).", "r²SCAN+rVV10 single point on a slab in our DFT code, with a search for lower electronic states, 2 runs (184 to 191 atoms): 246 to 280 s each on 16 vCPUs (AMD EPYC).", "optB88-vdW single point on a slab in our DFT code, with a search for lower electronic states, 2 runs (184 to 191 atoms): 81 to 134 s each on 16 vCPUs (AMD EPYC).", "RPBE single point on a slab in our DFT code, with a search for lower electronic states, 2 runs (184 to 191 atoms): 65 to 104 s each on 16 vCPUs (AMD EPYC, Intel Xeon).", "rev-vdW-DF2 force constants of an adsorbate by finite differences in our DFT code, 2 runs (191 atoms): 425 to 875 s each on 16 vCPUs (AMD EPYC, Intel Xeon)."]}